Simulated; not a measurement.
{"formula": "Ac3Os2O10", "space_group": "C2/m", "property": "relaxed structure and formation energy", "method": {"name": "r²SCAN", "program": "dft", "known_error": "On oxides and halides in our tests, it missed measured formation enthalpies by 0.07 eV per atom and volumes by 1% on average."}, "notes": ["A learned potential took the relaxation's first steps, and DFT finished it. No distortion of lower symmetry was looked for, except any that an order of spins or orbitals brings, so the crystal may be unstable against one.", "The values with spin–orbit coupling rest on a further run, with no atom moved and the spins started along c. All the others leave it out.", "The hull is built from a list of measured and predicted phases of these elements, in the same method. Most of those were relaxed by a learned potential and then loosely by DFT, which in a few left the potential's cell as it was.", "In our tests the cohesive energies of 22 transition metals missed by 0.4 eV per atom on average, and a compound carries its elements' errors in proportion.", "A label such as Ac1 counts that element's sites, in the structure's order.", "The formation energy is relative to fcc Ac, hcp Os and O₂ molecules.", "Our list of phases has no other structure of this formula, so none was compared.", "Actinium has no stable isotope, so this crystal is radioactive.", "Without a U, r²SCAN can turn an insulating oxide or halide with moments into a metal.", "The magnetic orders were compared without spin–orbit coupling, which is strong on Os, and can change which is lowest.", "r²SCAN can give a metal moments that are too large, or that the real one lacks, and can choose the wrong order."], "caution": "Some of these results are doubtful; see the notes after them.", "structure": {"cell": {"a": 8.131, "b": 8.199, "c": 7.07, "beta": 116.61}, "sites": [["Ac", "2a", 0, 0, 0], ["Ac", "4h", 0, 0.2583, 0.5], ["Os", "4i", 0.3664, 0, 0.8237], ["O", "4i", 0.1025, 0, 0.7203], ["O", "4i", 0.3186, 0, 0.5268], ["O", "4i", 0.3653, 0, 0.1054], ["O", "8j", 0.1391, 0.2688, 0.2082]], "relaxed_in": "r²SCAN", "before_relaxation": {"source": "a guess, made by putting other elements into another crystal's structure, and relaxing or resizing it with learned potentials", "space_group": "C2/m", "cell": {"a": 8.018, "b": 8.096, "c": 7.068, "beta": 116.31}, "sites": [["Ac", "2a", 0, 0, 0], ["Ac", "4h", 0, 0.2565, 0.5], ["Os", "4i", 0.3691, 0, 0.8249], ["O", "4i", 0.102, 0, 0.7219], ["O", "4i", 0.321, 0, 0.5306], ["O", "4i", 0.365, 0, 0.1043], ["O", "8j", 0.1421, 0.2631, 0.2086]]}}, "values": {"formation_energy_eV_per_atom": -2.552, "energy_above_hull_meV_per_atom": 0, "cohesive_energy_eV_per_atom": 6.23, "band_gap_eV": 0.0, "states_at_fermi_level_per_eV_per_atom": 0.28, "unenhanced_sommerfeld_coefficient_mJ_per_K2_per_mol_of_atoms": 0.66, "density_g_per_cm3": 9.63, "volume_Å3_per_atom": 14.05, "magnetic_order": "antiferromagnetic", "kind_of_order_is_decided_in_this_method": false, "net_moment_μB_per_formula_unit": 0.0, "formation_energy_with_spin_orbit_eV_per_atom": -2.55, "band_gap_with_spin_orbit_eV": 0.0, "states_at_fermi_level_with_spin_orbit_per_eV_per_atom": 0.29, "dimensions_of_bonding": 3, "is_polar": false, "nearest_neighbours_Å": {"Os–O": 1.91, "Ac–O": 2.47}, "neighbours": {"Ac1": "8 O (2 at 2.47, 4 at 2.61 and 2 at 2.72 Å) [AcO₈ cube; 2 more O at 3.46 Å]", "Ac2": "10 O (8 at 2.53 to 2.76 and 2 at 3.19 Å) [2 more O at 3.29 Å]", "Os": "6 O at 1.91 to 2.01 Å and 1 Os at 2.47 Å [OsO₆ octahedron, angles 83 to 104°]", "O1 and O4": "1 Os at 1.91 to 1.93 Å and 3 Ac at 2.47 to 2.76 Å", "O2": "1 Os at 1.96 Å and 2 Ac at 2.53 Å", "O3": "2 Os at 2.00 and 2.01 Å (76° apart) and 3 Ac (1 at 2.72 and 2 at 3.19 Å)"}, "shortest_distances_of_other_pairs_Å": {"Ac–Os": 3.53, "Ac–Ac": 3.96}, "lowest_mixture_of_other_formulas": [{"formula": "Ac3Os2O9", "space_group": "P-1", "share_of_atoms": 0.467, "formation_energy_eV_per_atom": -2.631, "structure_is_by_analogy": true}, {"formula": "Ac2OsO6", "space_group": "P2_1/c", "share_of_atoms": 0.45, "formation_energy_eV_per_atom": -2.635, "structure_is_from": "Alexandria"}, {"formula": "OsO4", "space_group": "C2/c", "share_of_atoms": 0.083, "formation_energy_eV_per_atom": -1.023, "structure_is_from": "the Materials Project"}], "energy_above_that_mixture_meV_per_atom": -53}, "notes_on_the_results": {"notes": ["The states at the Fermi level are averaged over about 0.1 eV. Its bands overlap so little that this average may be what gives it most of them, so they and the Sommerfeld coefficient are only rough.", "Through its 8 O, Ac1 shares edges with 8 Ac and 2 Os, and corners with 6 Os. Through its 10 O, Ac2 shares faces with 1 Ac and 2 Os, edges with 7 Ac and 2 Os, and corners with 2 Os. Through its 6 O, Os shares faces with 2 Ac, edges with 3 Ac and 1 Os, and corners with 5 Ac.", "The relaxed crystal is itself among the listed phases, one built by analogy with a form of La₃Os₂O₁₀.", "The magnetic order is undecided, since the lowest states are too close to rank with confidence.", "It has no gap, as the valence and conduction bands overlap, by at least 0.06 eV.", "With spin–orbit coupling it has no gap, as the valence and conduction bands overlap by at least 0.04 eV. Without it there is none, as they overlap by at least 0.06 eV. The two overlaps come from different k-points, so a change in them needn't all be the coupling's."]}, "run_times": {"relaxation_and_ground_state": ["The learned potential PET-MAD, first guess at the structure, which DFT may not use (15 atoms): 11 s on 4 vCPUs (Intel Xeon).", "r²SCAN single point, 2 runs (15 atoms): 24 s (45 k-points, spin-polarised) and 31 s (100 k-points, light settings) on 4 vCPUs.", "r²SCAN single point, 21 runs (spin-polarised): from 11 s (15 atoms, 100 k-points, light settings) to 4.0 min (30 atoms, 240 k-points) on 16 vCPUs, summing to 17 min.", "r²SCAN relaxation, 4 runs (spin-polarised): from 2.8 min (15 atoms, 192 k-points, 10 steps) to 17 min (30 atoms, 120 k-points, 14 steps) on 16 vCPUs (AMD EPYC), summing to 27 min.", "r²SCAN single point with band energies, 3 runs (30 atoms, 240 k-points, spin-polarised): from 69 s (bands at 15 k-points) to 2.7 min (bands at 150 k-points) on 16 vCPUs (AMD EPYC), summing to 5.3 min.", "r²SCAN single point with density of states (30 atoms, 48 k-points, 384-point k-mesh for the density of states, spin-polarised): 43 s on 16 vCPUs (AMD EPYC).", "r²SCAN+SOC single point with density of states (30 atoms, 48 k-points, 384-point k-mesh for the density of states): 16 min on 16 vCPUs (AMD EPYC).", "r²SCAN+SOC single point with band energies (30 atoms, 48 k-points, bands at 13 k-points): 5.7 min on 16 vCPUs (AMD EPYC).", "Together these used 19 vCPU-hours."]}}